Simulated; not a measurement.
{"material": "amorphous Sb₂₆Se₇₄", "nominal_atomic_percent": {"Sb": 26.0, "Se": 74.0}, "how_its_cells_were_made": "A learned potential (a NEP) cooled 6 melts of about 100 atoms (starting temperature 1200 K) at 0.7 K/ps, under 0.3 GPa, and another, PET-MAD, annealed them. VASP, in r²SCAN+rVV10 without spin, then relaxed each glass's atoms and volume at 0 K. The melts were cooled under a load, which was chosen to bring six trial glasses near their measured densities. So fast a quench leaves more disorder than a real glass has, and the composition may really crystallise or unmix.", "cell": "Number 6 of 6. One cell's values scatter about the glass's.", "atoms_in_the_cell": {"Sb": 26, "Se": 74}, "structure": {"method": "A learned potential's quench, last relaxed in r²SCAN+rVV10 by our DFT code.", "cubic_cell_side_angstrom": 14.469, "positions_angstrom": {"Sb": [[12.8, 7.58, 5.23], [14.08, 11.14, 6.41], [4.1, 2.09, 1.45], [2.33, 8.73, 5.5], [3.25, 0.93, 6.59], [6.2, 10.84, 5.41], [3.54, 6.15, 3.26], [13.21, 11.68, 13.64], [8.2, 4.96, 13.61], [10.61, 10.58, 10.95], [8.02, 12.67, 8.8], [6.34, 13.69, 2.89], [2.68, 12.95, 13.73], [7.76, 2.19, 8.57], [11.21, 0.34, 9.42], [2.98, 9.61, 12.77], [3.95, 3.77, 11.52], [0.45, 13.59, 2.51], [3.14, 6.87, 9.15], [6.4, 8.72, 8.54], [0.68, 1.94, 9.59], [4.16, 9.7, 2.11], [13.91, 8.14, 8.96], [13.9, 0.72, 5.82], [9.64, 10.46, 0.29], [12.54, 3.9, 4.94]], "Se": [[6.85, 5.26, 1.39], [11.45, 2.84, 2.78], [6.19, 2.24, 3.43], [8.48, 14.29, 0.11], [10.47, 8.87, 12.94], [1.33, 7.6, 12.12], [1.57, 10.69, 0.36], [7.07, 4.28, 6.29], [10.09, 7.23, 8.54], [12.85, 13.33, 4.04], [6.67, 8.69, 13.39], [5.46, 7.81, 3.5], [8.26, 0.39, 6.49], [1.94, 11.8, 11.32], [5.83, 13.48, 5.44], [4.08, 8.98, 10.41], [4.57, 4.86, 0.96], [5.36, 11.0, 7.96], [9.53, 2.03, 3.83], [7.28, 6.87, 12.07], [11.86, 10.36, 1.67], [4.55, 7.47, 7.01], [13.82, 5.7, 3.6], [13.8, 14.03, 0.11], [14.42, 9.53, 4.27], [6.81, 11.24, 2.41], [7.79, 2.04, 0.75], [9.86, 8.3, 3.55], [3.14, 1.09, 12.44], [13.7, 7.98, 13.02], [10.61, 12.54, 8.38], [4.59, 7.95, 14.18], [8.78, 10.69, 6.34], [8.61, 4.16, 10.44], [4.78, 14.41, 9.91], [1.39, 2.73, 7.09], [11.8, 7.02, 10.15], [8.35, 0.33, 10.45], [10.67, 10.5, 3.75], [4.78, 11.6, 13.04], [10.24, 2.86, 11.49], [1.59, 4.27, 10.67], [8.03, 10.84, 10.74], [12.54, 3.77, 11.25], [2.85, 13.85, 8.65], [8.4, 8.49, 1.7], [2.42, 2.59, 3.52], [12.04, 4.9, 14.37], [13.33, 1.85, 12.21], [1.7, 10.1, 7.64], [2.06, 2.19, 14.21], [1.57, 13.75, 5.43], [3.31, 10.87, 4.41], [13.61, 14.1, 8.17], [10.4, 5.36, 5.33], [9.53, 14.1, 3.65], [4.87, 2.28, 9.45], [5.92, 1.79, 13.83], [10.37, 13.98, 1.44], [5.11, 5.28, 9.62], [13.52, 6.57, 0.48], [14.08, 12.05, 11.17], [13.08, 3.43, 8.9], [12.29, 9.62, 7.59], [9.9, 5.07, 7.64], [3.89, 13.92, 1.86], [10.19, 1.7, 7.3], [5.22, 3.55, 5.18], [11.0, 12.68, 12.48], [2.1, 7.85, 2.0], [10.02, 6.11, 0.61], [14.36, 6.48, 6.98], [7.96, 8.47, 6.37], [0.38, 1.81, 2.72]]}}, "density": {"method": "The volume that VASP's r²SCAN+rVV10 gave after the learned potential's quench.", "known_error": "It was about 4% under the measured density in 32 chalcogenide glasses and films.", "g_per_cm3": 4.94}, "thermal_conductivity": {"method": "Calculated by the harmonic theory of Allen and Feldman, in r²SCAN+rVV10 without spin, by our plane-wave PAW DFT code. That relaxed the cell's atoms again at its volume, to 0.003 eV/Å, and found its force constants by perturbation theory, at 300 eV and Γ. They were interpolated to 4×4×4 wavevectors. The long-ranged forces of the Born charges are left out in this cell, where the filled and empty levels at that k-point, which may be a defect's, lie within 0.5 eV, and the levels there are smeared by 0.05 eV. A mode's diffusivity sums its couplings to the others by the heat flux, and we gave that sum's delta function a Gaussian's standard deviation of 0.33 meV, which is four spacings of the lower half of the modes. The modes have Bose–Einstein statistics, and the structure is frozen at every temperature. Anharmonicity, the long free paths of sound waves, any electrons' heat and a film's interfaces are left out.", "known_error": "It usually reads low, and it failed its check on changes. For about 35 chalcogenide glasses and films at room temperature, it gave a median of about 0.75 of the measured value, and 0.6 to 1.15 for eight in ten. Most bulk selenides read about 0.7, as did Ge₂Sb₂Te₅, the best-measured film, while one laboratory's films and two Te-rich glasses mostly read high. It followed the changes among bulk Ge–Ga–Se glasses, but among like tellurides it did worse than assuming none. Other temperatures are unchecked, and many such glasses soften or crystallise below 600 K.", "at_300_k_w_per_m_k": 0.158, "along_x_y_and_z_at_300_k_w_per_m_k": [0.16, 0.152, 0.163], "by_temperature_w_per_m_k": {"100 K": 0.146, "150 K": 0.153, "200 K": 0.156, "250 K": 0.157, "300 K": 0.158, "400 K": 0.159, "500 K": 0.159, "600 K": 0.16}}, "run_times": ["r²SCAN+rVV10 relaxation, perturbation theory and Allen–Feldman sums in our DFT code (100 atoms): 1,001 s on 16 vCPUs (AMD EPYC)."]}